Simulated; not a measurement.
{"formula": "Fe4CoSi", "space_group": "P4/mmm", "property": "orbital make-up of the electronic states", "method": {"name": "r²SCAN, with Löwdin's projections of the states", "program": "our DFT code", "known_error": "In our tests on 61 crystals, our DFT code and VASP agreed within 0.05 eV on a centre and 1 point on a share nine times in ten, but another choice of orbitals often changes a share by 10 to 60% of itself, and typically moves a centre by 0.1 eV, or by 0.3 for an early metal's d and 0.7 for a metal's p."}, "notes": ["Our DFT code projects the states on free atoms' orbitals, made orthogonal by Löwdin's method, and our own script averages over energy, so counts and shares are approximate.", "A shell's centre is the mean energy of the middle 80% of its filled states, over all its element's atoms, and its marks are the means around their 10% and 90% points. Its count includes its share of the bonds, so a formally empty shell has one too.", "Energies are from the Fermi level, and states are counted down to −12 eV, or −17 for Si 3p. A shell may have gaps between its marks, so its centre is a mean and needn't be a level. Weight in a distant band can pull a mark far out, and the centre too.", "Densities of states are of both spins, and are converged to about 5%, except beside narrow peaks and in dips. Those at the Fermi level are averaged over about 0.1 eV, so beside a steep edge they take in its tail.", "The rest of the states lies in shells that aren't named, such as most elements' outer s, or in no orbital, as between the atoms. Most metals' empty p shells aren't projected on, so their neighbours' counts and shares take in part of that weight.", "The remaining notes are on the crystal's structure and ground state.", "r²SCAN puts the magnetic metals Cr, Fe and Co too low in energy beside many of their compounds, so one that has been made can seem unstable, most of all where that element is among its competing phases.", "r²SCAN can give a metal moments that are too large, or that the real one lacks, and can choose the wrong order."], "caution": "The crystal's structure or ground state is in some doubt; see the notes after the results.", "values": {"filled_shells": {"Fe 3d": {"electrons_per_atom": 6.8, "centre_eV": -2.53, "lower_mark_eV": -4.9, "upper_mark_eV": -0.7}, "Co 3d": {"electrons_per_atom": 7.8, "centre_eV": -2.59, "lower_mark_eV": -4.7, "upper_mark_eV": -1.1}, "Si 3p": {"electrons_per_atom": 3.1, "centre_eV": -4.88, "lower_mark_eV": -8.6, "upper_mark_eV": -1.5}}, "states_at_the_fermi_level_per_eV_per_atom": 0.52, "mean_states_per_eV_per_atom_in_ranges_from_the_fermi_level": {"−1.5 to 0 eV": 1.1, "−0.3 to 0 eV": 0.66, "0 to 0.3 eV": 0.35, "0 to 1.5 eV": 0.57}, "shares_at_the_fermi_level_percent": {"Fe 3d": 70, "Co 3d": 15, "Si 3p": 3, "the rest": 12}, "states_at_the_fermi_level_per_eV_per_atom_of_its_element": {"Fe 3d": 0.55, "Co 3d": 0.46, "Si 3p": 0.1}}, "structure": {"cell": {"a": 2.846, "c": 8.261}, "sites": [["Fe", "2g", 0, 0, 0.3391], ["Fe", "2h", 0.5, 0.5, 0.1703], ["Co", "1a", 0, 0, 0], ["Si", "1d", 0.5, 0.5, 0.5]], "relaxed_in": "r²SCAN", "starting_structure": "a calculated one from the Alexandria database"}, "ground_state": {"method": "r²SCAN", "program": "our DFT code", "energy_above_hull_meV_per_atom": 69, "magnetic_order": "antiferromagnetic"}, "notes_on_the_results": {"notes": ["Within 1.5 eV of the Fermi level the density of states, per eV and atom and averaged over about 0.1 eV, is highest (1.69) at the lower end of that range. Within 1.5 eV of the Fermi level it is lowest (0.24) at +0.45 eV.", "The remaining notes are on the crystal's structure and ground state.", "Against the structure on which the magnetic orders were first compared, the lowest one's relaxation strains the crystal by up to 2.4%."]}, "run_times": {"this_property": ["Our DFT code, r²SCAN single point with density of states (12 atoms, 432 k-points, 2,116-point k-mesh for the density of states, spin-polarised): 50 s on 16 vCPUs (AMD EPYC)."]}}